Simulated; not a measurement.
{"step": "cyclo[C(CH2CH3)CH2CH2CH2CH2]* → cyclo[C(CH2CH3)CH2CH2CH2CH]* + H*", "face": "NiSi₂(111)", "about": "Part of a network of reactions for the thermal atomic layer deposition of NiSi2 on itself. The slab was cut from the crystal at rev-vdW-DF2's lattice (a = 5.437 Å), and is 10.9 Å thick, with its lowest 50% of atoms held and Si outermost. In rev-vdW-DF2 it had the lowest surface energy of 18 endings of 9 low-index faces that aren't polar, each in its smallest cell, at chemical potentials midway between those of the film's equilibria with its two neighbouring solids. In rev-vdW-DF2's tests of this slab with Cl, CO and an adatom, a finer k-mesh than the energies' moved an energy of adsorption by up to 0.02 eV (2.5%), a wider cell (where the site was the same) by 0.009 eV (1.1%), and more held layers by 0.01 eV (1.2%), where the percentages are of those energies' mean size.", "method": "Plane-wave PAW DFT in our DFT code. rev-vdW-DF2 made the structures and vibrations, from starts that learned potentials proposed, and r²SCAN+rVV10, optB88-vdW and RPBE are single points on those structures. optB88-vdW is close kin to rev-vdW-DF2, so their agreement shows little, and RPBE has no dispersion, so it binds large fragments too weakly. A star marks what is adsorbed. Each fragment is alone in its cell on a clean face, where a film that grows is crowded and rough. Energies are electronic, with no zero-point energy unless they say so. The slab is Ni36Si72, with its lowest 54 atoms held, in a cell of 1.15 nm² by 30 Å, with a dipole correction. Its k-mesh is 2×2 shifted for structures and 3×3 shifted for energies, which are extrapolated from a Gaussian smearing of 0.2 eV. Each energy had a search for lower electronic states. rev-vdW-DF2's also tested for a magnet, and the other methods have spin only where it found one. Wavenumbers are with the slab held still, so by the reduced mass the stretch of a bond to one of its atoms is too low, by up to about half where that atom is much the lighter. Reactants and products are each at their lowest found, and apart, from runs that aren't among those timed here. Atoms count as bonded within 1.22 times the sum of their covalent radii plus 0.1 Å, and hollows of different stacking aren't told apart.", "search": "The learned potential PET-MAD began 18 scans and 40 guesses with the bonds half made, and refined the lowest, which it also tried at 24 other places. Another learned potential climbed from 32 copies of the lowest tops. DFT tried 3 of the lowest paths, and a lower one may exist. Moves between sites and conformers are taken to be faster than the step. One calculator jumped between all these structures, which is the likely cause of any warning on its trajectory's energy.", "known_errors": ["Against 15 barriers of small molecules on Ru, Rh, Ir and NiAl, derived from measurements (three are those of functionals that match molecular beams, one of them RPBE), the mean absolute error was 0.41 eV (46% of the mean size) in rev-vdW-DF2, 0.50 (55%) in r²SCAN+rVV10, 0.35 (39%) in optB88-vdW and 0.16 (18%) in RPBE. On average rev-vdW-DF2 put the 7 from the gas 0.56 eV (77%) too low, the 5 splittings on the surface 0.29 eV (31%) too low and the 3 recombinations 0.28 eV (22%) too high. In rev-vdW-DF2, 29 differences between them of over 0.2 eV (0.87 on average) were 58% off, and 86% had the right sign. So rev-vdW-DF2 missed our pass mark (0.2 eV and 25%, with differences under 50% off and 85% right in sign). RPBE met it. Trends between faces are barely tested. No measured case had a halogen, a precursor or a large ligand, or was on Mo or a silicide.", "A random 162 steps were searched again on PET-MAD alone, about three times as hard and from another seed. In rev-vdW-DF2 its top was over 0.1 eV lower (about 14% of a typical barrier) in 24, and that much higher in 11. Only 10 of the lower ones were converged saddles that lead to the products, and those were at most 0.5 eV lower.", "As a test of the program alone, VASP made r²SCAN+rVV10 single points on the same structures for 1099 steps of smaller fragments without spin. Its barriers differed from our DFT code's by a mean 0.004 eV (0.6% of their mean size), and by at most 0.03."], "outcome": "The top is a saddle that was converged on DFT's forces, with a negative curvature along its mode. DFT relaxations from its two sides gave the structures before and after it. Those could stop at 0.05 eV/Å, so either may be a shelf and no true minimum.", "top_above_the_reactants_eV": {"rev-vdW-DF2": 1.47, "r²SCAN+rVV10": 1.56, "optB88-vdW": 1.47, "RPBE": 1.46, "range": "0.10 eV, 7% of their mean size (0.09 eV without RPBE)"}, "reaction_energy_eV": {"rev-vdW-DF2": 0.34, "r²SCAN+rVV10": 0.29, "optB88-vdW": 0.31, "RPBE": 0.48, "range": "0.19 eV, 54% of their mean size (0.05 eV without RPBE)", "signs": "agree"}, "rates": {"about": "By transition-state theory, at kT/h over the highest in free energy of the top and the two sides, with no tunnelling, diffusion or count of equivalent paths. Where two fragments meet, a constant is per site, and is to be multiplied by both coverages. The adsorbate's atoms vibrate harmonically on a rigid slab, with imaginary modes and those under 50 cm⁻¹ raised to that, which understates the entropy of what is loosely bound.", "°C": [200, 300, 400], "forward": {"rev-vdW-DF2_zero_point_change_to_the_top_eV": -0.2, "rev-vdW-DF2_prefactor_over_the_top_at_300_°C_per_s": "1.5e+13", "log10_rate_constant_per_s": {"rev-vdW-DF2": [-0.5, 2.0, 3.7], "r²SCAN+rVV10": [-1.4, 1.2, 3.1], "optB88-vdW": [-0.5, 1.9, 3.7], "RPBE": [-0.4, 2.0, 3.8], "range": [1.0, 0.8, 0.7], "range_without_RPBE": [0.9, 0.8, 0.6]}}, "backward": {"rev-vdW-DF2_zero_point_change_to_the_top_eV": -0.06, "rev-vdW-DF2_prefactor_over_the_top_at_300_°C_per_s": "5.8e+13", "log10_rate_constant_per_s": {"rev-vdW-DF2": [2.3, 4.3, 5.8], "r²SCAN+rVV10": [0.9, 3.2, 4.8], "optB88-vdW": [2.0, 4.1, 5.6], "RPBE": [3.8, 5.6, 6.9], "range": [2.9, 2.4, 2.1], "range_without_RPBE": [1.4, 1.1, 1.0]}}}, "in_rev-vdW-DF2": {"apart": {"cyclo[C(CH2CH3)CH2CH2CH2CH2]*": "C to 1 Si", "cyclo[C(CH2CH3)CH2CH2CH2CH]*": "C to 1 Si (×2)", "H*": "H to 1 Si"}, "along_the_path": {"before": {"eV_against_the_top_on_the_structures_mesh": -1.46, "parting_C9–H10_Å": 1.1, "bonded": "C to 1 Si"}, "top": {"eV_against_the_top_on_the_structures_mesh": 0.0, "parting_C9–H10_Å": 1.91, "bonded": "C to 1 Si; H to 1 Si"}, "after": {"eV_against_the_top_on_the_structures_mesh": -0.69, "parting_C9–H10_Å": 3.39, "bonded": "H to 1 Si"}}, "at_the_top": {"bonds_to_the_slab_Å": {"C8–Si(s)": [2.16], "H10–Si(s)": [1.56]}, "own_bonds_Å": {"C1–C5": 1.53, "C5–C8": 1.54, "C8–C9": 1.43, "C9–C12": 1.5, "C12–C15": 1.54, "C8–C18": 1.55, "C15–C18": 1.54}, "bader_charge_e": -0.68, "bader_charges_e": {"C1": 0.03, "C5": 0.05, "C8": -0.31, "C9": -0.06, "C12": 0.03, "C15": 0.05, "C18": 0.03}, "work_function_eV": {"clean": 4.74, "with_it": 4.01}, "largest_move_of_a_slab_atom_Å": 0.13, "wavenumbers_cm-1": "500i 56 60 79 123 124 150 167 195 223 284 337 394 485 561 589 675 745 771 790 835 862 900 916 929 993 1007 1032 1041 1067 1137 1170 1186 1214 1253 1259 1273 1297 1301 1335 1353 1388 1412 1419 1441 1444 1453 1665 2772 2900 2917 2940 2946 2963 2986 2988 2994 3008 3010 3077", "structure_Å": "C1 0.00 0.00 4.18; H2 1.04 -0.05 4.53; H3 -0.59 -0.74 4.74; H4 -0.38 1.00 4.42; C5 -0.10 -0.25 2.67; H6 -1.15 -0.17 2.35; H7 0.45 0.55 2.13; C8 0.45 -1.63 2.25; C9 -0.32 -2.76 2.67; H10 -1.10 -3.98 1.43; H11 -1.38 -2.66 2.91; C12 0.55 -3.85 3.19; H13 0.07 -4.48 3.95; H14 0.86 -4.53 2.35; C15 1.81 -3.09 3.67; H16 1.64 -2.69 4.68; H17 2.71 -3.72 3.69; C18 1.92 -1.95 2.64; H19 2.50 -2.30 1.78; H20 2.43 -1.05 3.02; Si(s) 0.52 -1.39 0.10; Si(s) -1.35 -4.57 0.00"}}, "run_times": ["a search for a fragment's poses with the learned potential PET-MAD (128 atoms): 982 s on 16 vCPUs (AMD EPYC).", "a search for a step's saddles with the learned potential PET-MAD (128 atoms): 3,034 s on 16 vCPUs (Intel Xeon).", "rev-vdW-DF2 search for a saddle and its ends in our DFT code, with the learned potential PET-MAD choosing the steps (128 atoms): 1,263 s on 16 vCPUs (AMD EPYC).", "rev-vdW-DF2 relaxation of a slab in our DFT code (108 atoms): 33 s on 16 vCPUs (AMD EPYC).", "rev-vdW-DF2 single point on a slab in our DFT code, with a search for lower electronic states, 3 runs (108 to 128 atoms): 26 to 511 s each on 16 vCPUs (AMD EPYC, Intel Xeon).", "r²SCAN+rVV10 single point on a slab in our DFT code, with a search for lower electronic states, 2 runs (108 to 128 atoms): 154 to 209 s each on 16 vCPUs (AMD EPYC).", "optB88-vdW single point on a slab in our DFT code, with a search for lower electronic states, 2 runs (108 to 128 atoms): 47 to 62 s each on 16 vCPUs (AMD EPYC).", "RPBE single point on a slab in our DFT code, with a search for lower electronic states, 2 runs (108 to 128 atoms): 34 to 77 s each on 16 vCPUs (AMD EPYC).", "searches for saddles and their ends with a learned potential, and not DFT (128 atoms): 9 s on one shared H100.", "rev-vdW-DF2 force constants of an adsorbate by finite differences in our DFT code, 4 runs (128 atoms): 490 to 671 s each on 16 vCPUs (AMD EPYC)."]}